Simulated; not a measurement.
{"formula": "CaYMg2Au4", "space_group": "P4/mmm", "property": "orbital make-up of the electronic states", "method": {"name": "r²SCAN, with Löwdin's projections of the states", "program": "our DFT code", "known_error": "In our tests on 61 crystals, our DFT code and VASP agreed within 0.05 eV on a centre and 1 point on a share nine times in ten, but another choice of orbitals often changes a share by 10 to 60% of itself, and typically moves a centre by 0.1 eV, or by 0.3 for an early metal's d and 0.7 for a metal's p."}, "notes": ["Our DFT code projects the states on free atoms' orbitals, made orthogonal by Löwdin's method, and our own script averages over energy, so counts and shares are approximate.", "A shell's centre is the mean energy of the middle 80% of its filled states, over all its element's atoms, and its marks are the means around their 10% and 90% points. Its count includes its share of the bonds, so a formally empty shell has one too.", "Energies are from the Fermi level, and states are counted down to −12 eV, or −17 for Y 4d. A shell may have gaps between its marks, so its centre is a mean and needn't be a level. Weight in a distant band can pull a mark far out, and the centre too.", "Densities of states are of both spins, and are converged to about 5%, except beside narrow peaks and in dips. Those at the Fermi level are averaged over about 0.1 eV, so beside a steep edge they take in its tail.", "The empty d shell of Ca is projected on for the shares, and not for the counts.", "The d shells of Ca and Y are wide enough to take in part of the neighbours' states, so their weight in the filled states and at the Fermi level can be too high.", "These states are calculated without spin–orbit coupling, which would split Au 5d."], "caution": "Some of these results are doubtful; see the notes after them.", "structure": {"cell": {"a": 4.872, "c": 6.959}, "sites": [["Ca", "1a", 0, 0, 0], ["Y", "1d", 0.5, 0.5, 0.5], ["Mg", "1b", 0, 0, 0.5], ["Mg", "1c", 0.5, 0.5, 0], ["Au", "4i", 0, 0.5, 0.2555]], "relaxed_in": "r²SCAN", "starting_structure": "a calculated one from the Open Quantum Materials Database"}, "values": {"filled_shells": {"Y 4d": {"electrons_per_atom": 2.5, "centre_eV": -2.81, "lower_mark_eV": -5.7, "upper_mark_eV": -0.2}, "Au 5d": {"electrons_per_atom": 9.8, "centre_eV": -4.81, "lower_mark_eV": -5.6, "upper_mark_eV": -3.9}}, "states_at_the_fermi_level_per_eV_per_atom": 0.52, "mean_states_per_eV_per_atom_in_ranges_from_the_fermi_level": {"−1.5 to 0 eV": 0.34, "−0.3 to 0 eV": 0.51, "0 to 0.3 eV": 0.48, "0 to 1.5 eV": 0.39}, "shares_at_the_fermi_level_percent": {"Y 4d": 28, "Ca 3d": 14, "Au 5d": 6, "the rest": 51}, "states_at_the_fermi_level_per_eV_per_atom_of_its_element": {"Ca 3d": 0.6, "Y 4d": 1.18, "Au 5d": 0.063}}, "ground_state": {"method": "r²SCAN", "program": "our DFT code", "energy_above_hull_meV_per_atom": 34, "magnetic_order": "none"}, "notes_on_the_results": {"notes": ["Within 1.5 eV of the Fermi level the density of states, per eV and atom and averaged over about 0.1 eV, is highest (0.52) at the Fermi level. Within 1.5 eV of the Fermi level it is lowest (0.22) at the lower end of that range.", "The rest of the states lies in shells that aren't named, such as most elements' outer s, or in no orbital, as between the atoms. At the Fermi level it is so large that the named shells are a poor description. Most metals' empty p shells aren't projected on, so their neighbours' counts and shares take in part of that weight."]}, "run_times": {"this_property": ["Our DFT code, r²SCAN single point with density of states, 2 runs (8 atoms, 245 k-points, 1,960-point k-mesh for the density of states): 11 to 15 s each on 16 vCPUs.", "Of these, the runs added for the analysis of the shells (methods run: r²SCAN) used 2.9 vCPU-minutes.", "Of these, the runs added for the analysis of the Fermi level (methods run: r²SCAN) used 4.0 vCPU-minutes.", "A calculation may also rest on runs that weren't added for it."]}}